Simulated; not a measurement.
{"formula": "Ag6SbAsS6", "space_group": "R3", "property": "effective masses", "method": {"name": "r²SCAN without spin–orbit coupling or phonons, as the bare bands' conductivity masses, averaged over each edge's carriers at 300 K", "program": "The DFT code and BoltzTraP2 26.3.1", "known_error": "In our tests against HSE06 with spin–orbit coupling, r²SCAN's mean masses were 8% off for the electrons of 12 semiconductors and 13% off for the holes of nine, which were mostly too light."}, "notes": ["A carrier's mass is the harmonic mean over directions.", "The distance to the next band is the least at one k-point, among the states within 0.1 eV of the edge.", "Coordinates of k are in the reciprocal axes of the conventional cell.", "The remaining notes are on the crystal's structure and ground state.", "r²SCAN puts Cu's and Ag's filled d levels too high, so such a compound's gap is typically 0.6 to 1.1 eV too narrow, and can close."], "structure": {"cell": {"a": 10.862, "c": 9.166}, "sites": [["Ag", "9b", 0.027, 0.6111, 0], ["Ag", "9b", 0.0453, 0.4046, 0.4709], ["Sb", "3a", 0, 0, 0.1154], ["As", "3a", 0, 0, 0.6011], ["S", "9b", 0.2137, 0.1028, 0.4823], ["S", "9b", 0.2098, 0.7704, 0.648]], "relaxed_in": "r²SCAN", "starting_structure": "a calculated one from the Materials Project"}, "values": {"electron_mass_mₑ": 0.46, "electron_masses_by_direction_mₑ": {"in the ab plane": 0.46, "along c": 0.45}, "electron_density_of_states_mass_mₑ": 0.95, "effective_density_of_conduction_states_at_300_K_per_cm3": 2.3e+19, "conduction_bottom_at": "zone-boundary point k = (0.5, 0.5, 0)", "distance_to_the_next_conduction_band_eV": 0.52, "hole_mass_mₑ": 0.57, "hole_masses_by_direction_mₑ": {"in the ab plane": 0.46, "along c": 1.1}, "hole_density_of_states_mass_mₑ": 0.6, "effective_density_of_valence_states_at_300_K_per_cm3": 1.2e+19, "valence_top_at": "Γ", "distance_to_the_next_valence_band_eV": 1.1}, "ground_state": {"method": "r²SCAN", "program": "dft", "energy_above_hull_meV_per_atom": 7, "magnetic_order": "none"}, "run_times": {"this_property": ["r²SCAN single point with band energies (14 atoms, 54 k-points, bands at 34 k-points): 27 s on 4 vCPUs (AMD EPYC).", "r²SCAN single point with band energies, 5 runs (14 atoms, 54 k-points): from 16 s (bands at 80 k-points) to 49 s (bands at 266 k-points) on 16 vCPUs (AMD EPYC), summing to 2.8 min.", "BoltzTraP2, band interpolation and Boltzmann transport (14 atoms, 3 bands, 568 irreducible k-points): 14 s on 4 vCPUs (Intel Xeon).", "Together these used 48 vCPU-minutes."]}}